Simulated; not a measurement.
{"formula": "Sr4V2O9", "space_group": "P-3c1", "property": "spin–orbit splittings at the band edges", "method": {"name": "r²SCAN with spin–orbit coupling", "program": "dft", "known_error": "In our tests on 11 semiconductors with no atom heavier than tellurium, r²SCAN's split-off energies were typically 5% under the measured ones (in Carrier and Wei, arXiv:cond-mat/0403409), while its gaps are usually too narrow, and its spin splittings have had only one test against measurement (Sakano et al., arXiv:1205.3005)."}, "notes": ["The bands, and so the gap, were made self-consistent with spin–orbit coupling, with no atom moved.", "The crystal has an inversion, which with time reversal keeps every level twofold, so no band's spins are split.", "The remaining notes are on the crystal's structure and ground state.", "In our tests on thirteen oxides of pentavalent V, the gap in r²SCAN was from 13% narrower than the measured one to 30% wider, and more often wider."], "structure": {"cell": {"a": 5.773, "c": 14.731}, "sites": [["Sr", "4d", "1/3", "2/3", 0.035], ["Sr", "4d", "1/3", "2/3", 0.2995], ["V", "4c", 0, 0, 0.1499], ["O", "6f", 0.243, 0, 0.25], ["O", "12g", 0.0472, 0.2957, 0.9062]], "relaxed_in": "r²SCAN", "starting_structure": "a guess, made by putting other elements into a known structure and scaling its cell"}, "values": {"r²SCAN_gap_without_the_coupling_eV": 2.25, "r²SCAN_gap_with_the_coupling_eV": 2.24, "valence_top_at": "Γ", "conduction_bottom_at": "M", "valence_spin_splitting_meV": 0, "valence_spin_splitting_coefficient_α_eV_Å": 0, "conduction_spin_splitting_meV": 0, "conduction_spin_splitting_coefficient_α_eV_Å": 0}, "ground_state": {"method": "r²SCAN", "program": "dft", "energy_above_hull_meV_per_atom": 233, "magnetic_order": "none"}, "notes_on_the_results": {"notes": ["Without the coupling, neither edge is a threefold level that lies clear of the other bands, so no split-off energy is given."]}, "run_times": {"this_property": ["r²SCAN+SOC single point with band energies (30 atoms, 36 k-points, with a search for the band edges over many further k-points): 31 s on 16 vCPUs (AMD EPYC)."]}}